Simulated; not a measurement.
{"formula": "Sr6ZnGa2", "space_group": "Immm", "property": "Bader charges", "method": {"name": "r²SCAN, with Bader's analysis of the density", "program": "our DFT code", "known_error": "In our tests on over 100 crystals, our DFT code's and VASP's mean charges of an element differed by 0.01 e in the median, and by about 0.3 e at most, in perchlorates, where our DFT code's match a calculation with all the electrons."}, "notes": ["Sites are numbered by element in the order of the structure's list, and are given only where an element's atoms differ by 0.05 e or more.", "A Bader charge is not an oxidation state: in a salt it's usually smaller, and in an alloy it also counts how the atoms share the space.", "Our own script averages the atoms' charges, and gives any maximum of the density on a bond between two like atoms of a non-metal or metalloid to those atoms.", "The remaining notes are on the crystal's structure and ground state.", "r²SCAN can give a metal moments that are too large, or that the real one lacks, and can choose the wrong order."], "caution": "Some of these results are doubtful; see the notes after them.", "structure": {"cell": {"a": 10.686, "b": 11.067, "c": 11.738}, "sites": [["Sr", "8l", 0, 0.1885, 0.2456], ["Sr", "8m", 0.3207, 0, 0.3345], ["Sr", "8n", 0.2691, 0.1751, 0], ["Zn", "2a", 0, 0, 0], ["Zn", "2c", 0.5, 0.5, 0], ["Ga", "4g", 0, 0.3296, 0], ["Ga", "4j", 0.5, 0, 0.1067]], "relaxed_in": "r²SCAN", "starting_structure": "a calculated one from the Alexandria database"}, "values": {"mean_charges_e": null}, "ground_state": {"method": "r²SCAN", "program": "our DFT code", "energy_above_hull_meV_per_atom": 59, "magnetic_order": "ferrimagnetic"}, "notes_on_the_results": {"notes": ["A run for this analysis departs from the ground state's: a moment differs by 0.35 μB. So one of the two isn't converged, or they are in different states. For that reason its figures, which follow, don't count as the crystal's values.", "Bader charges, in e, as each element's mean: Sr +1.02, Zn −2.01 and Ga −2.05.", "Where an element's atoms differ, their charges by site are: Sr1 +0.70 to +0.82, Sr2 +1.10, Sr3 +1.16, Zn1 −2.01 to −1.89, Zn2 −2.07, Ga1 −2.27 and Ga2 −1.82.", "The atoms' regions have mean volumes, in Å³, of: Sr 30.4, Zn 63.2 and Ga 50.8.", "The remaining notes are on the crystal's structure and ground state.", "In its magnetic order, a distortion strains the crystal by up to 0.2% and shifts atoms by up to 0.08 Å, which is averaged out in the structure that is given."]}, "run_times": {"this_property": ["Our DFT code, r²SCAN single point with Bader charges (72 atoms, 48 k-points, spin-polarised): 29 min on 32 vCPUs (AMD EPYC).", "Our DFT code, r²SCAN single point with Bader charges, with its SCF unconverged, 2 runs (72 atoms, 48 k-points, spin-polarised): 53 to 86 min each on 32 vCPUs.", "Our DFT code, r²SCAN single point with Bader charges, out of memory (72 atoms, 48 k-points, spin-polarised): 2 s on 32 vCPUs (Intel Xeon).", "Together these used 90 vCPU-hours."]}}